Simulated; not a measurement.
{"material": "an amorphous solid of 70.1% TeO₂, 24.9% WO₃, 5.0% ZrO₂ by moles", "nominal_atomic_percent": {"O": 69.22, "Te": 21.57, "W": 7.67, "Zr": 1.54}, "how_its_cells_were_made": "The learned potential PET-MAD-S 1.6 cooled 6 melts of about 100 atoms (starting temperature 2700 to 3000 K) at 59 to 67 K/ps, with its pressure corrected to DFT's, to 45% of their starting temperature, and then to 300 K in a few ps. VASP, in r²SCAN+rVV10 without spin, then relaxed each glass's atoms and volume at 0 K. Springs kept the hot anions from pairing. So fast a quench leaves more disorder than a real glass has, and the composition may really crystallise or unmix.", "cell": "Number 6 of 6. One cell's values scatter about the glass's.", "atoms_in_the_cell": {"O": 70, "Te": 22, "W": 8, "Zr": 1}, "structure": {"method": "A learned potential's quench, last relaxed in r²SCAN+rVV10 by our DFT code.", "cubic_cell_side_angstrom": 11.44, "positions_angstrom": {"O": [[6.83, 7.48, 1.8], [2.48, 10.08, 7.28], [4.9, 1.9, 9.78], [10.64, 5.41, 2.93], [2.22, 5.46, 4.42], [5.08, 0.52, 0.68], [9.23, 9.84, 4.71], [0.78, 10.4, 2.24], [8.94, 10.22, 8.59], [2.18, 1.63, 10.27], [10.28, 8.6, 10.47], [6.97, 3.28, 0.04], [4.56, 7.21, 3.66], [7.86, 1.71, 9.02], [4.97, 9.19, 7.47], [3.52, 1.4, 7.53], [8.33, 9.46, 0.98], [0.26, 6.02, 11.2], [7.64, 8.25, 10.1], [10.73, 2.82, 3.89], [3.79, 3.76, 6.12], [10.38, 1.84, 8.4], [9.45, 3.95, 1.18], [7.57, 7.13, 4.34], [7.47, 9.1, 6.66], [4.02, 10.91, 9.5], [1.57, 8.31, 0.97], [2.26, 7.89, 5.54], [0.93, 0.36, 8.43], [4.78, 8.44, 9.95], [5.93, 6.89, 6.43], [10.19, 7.36, 1.27], [3.86, 10.27, 4.42], [3.24, 3.74, 8.8], [4.09, 3.85, 3.12], [2.96, 7.5, 8.08], [10.19, 8.56, 6.91], [0.48, 1.51, 1.28], [0.21, 3.11, 10.35], [9.01, 3.92, 9.77], [9.82, 0.34, 2.58], [8.25, 0.35, 6.65], [7.07, 9.81, 3.2], [6.64, 5.87, 10.61], [8.16, 2.57, 3.01], [4.2, 6.94, 0.93], [5.87, 11.01, 5.86], [2.76, 10.91, 0.42], [10.67, 4.19, 7.54], [7.21, 10.85, 10.66], [3.46, 1.29, 3.11], [2.08, 9.2, 9.9], [9.95, 11.24, 10.9], [1.29, 5.63, 7.01], [10.69, 11.18, 6.51], [0.31, 7.88, 3.54], [6.05, 2.03, 6.99], [8.45, 5.75, 7.08], [3.46, 2.32, 0.72], [8.78, 4.72, 4.57], [4.33, 5.9, 9.71], [1.51, 1.2, 5.86], [5.9, 4.06, 8.58], [1.02, 10.11, 4.99], [6.35, 4.5, 5.27], [10.78, 6.62, 8.8], [5.85, 1.03, 3.67], [7.42, 0.51, 1.65], [1.47, 3.82, 2.36], [2.63, 4.82, 0.09]], "Te": [[6.52, 10.37, 0.95], [0.84, 2.34, 8.72], [10.7, 6.02, 7.05], [0.39, 6.67, 1.96], [8.04, 0.69, 3.46], [8.73, 2.73, 11.3], [4.4, 0.54, 4.91], [5.46, 4.3, 10.37], [4.84, 2.2, 2.12], [8.28, 8.4, 2.78], [5.77, 9.02, 5.77], [2.97, 6.53, 10.91], [6.8, 0.54, 7.86], [0.22, 0.66, 2.91], [6.25, 7.31, 9.32], [2.39, 3.6, 3.98], [1.95, 8.89, 3.9], [1.15, 9.99, 0.19], [8.98, 3.06, 8.01], [5.37, 6.3, 2.34], [10.03, 6.69, 10.69], [2.86, 6.18, 6.17]], "W": [[3.38, 9.12, 8.63], [3.83, 0.79, 10.68], [8.94, 9.96, 10.35], [1.06, 11.19, 6.67], [7.25, 5.9, 5.69], [9.2, 9.92, 6.46], [9.57, 3.93, 3.21], [4.31, 2.95, 7.64]], "Zr": [[1.58, 3.08, 0.44]]}}, "density": {"method": "The volume that VASP's r²SCAN+rVV10 gave after the learned potential's quench.", "known_error": "It was 4% from the measured density (root mean square) in 45 oxide glasses and dense films.", "g_per_cm3": 6.09}, "thermal_conductivity": {"method": "Calculated by the harmonic theory of Allen and Feldman, in r²SCAN+rVV10 without spin, by our plane-wave PAW DFT code. That relaxed the cell's atoms again at its volume, to 0.003 eV/Å, and found its force constants by perturbation theory, at 500 eV and Γ. They were interpolated to 4×4×4 wavevectors, with the long-ranged forces of the Born charges. A mode's diffusivity sums its couplings to the others by the heat flux, and we gave that sum's delta function a Gaussian's standard deviation of 0.97 meV, which is four spacings of the lower half of the modes. The modes have Bose–Einstein statistics, and the structure is frozen at every temperature. Anharmonicity, the long free paths of sound waves, any electrons' heat and a film's interfaces are left out.", "known_error": "It usually reads low, and it failed its check on films. For about 55 bulk oxide glasses at room temperature, it gave a median 0.8 of the measured value, and 0.65 to 1.1 for eight in ten. About a quarter of those were measured as diffusivities, which we multiplied by our own heat capacities. For 19 oxide and nitride films the median was 0.8 too, but that range was 0.5 to 1.6, and it predicted the changes between one laboratory's films no better than assuming none. In–Zn and In–Ga–Zn oxides read 0.45 to 0.75, and no oxide of Hf or Zr could be checked. Other temperatures are nearly unchecked, and the cold values can be much lower still, as Si₃N₄'s was at 100 K.", "at_300_k_w_per_m_k": 0.57, "along_x_y_and_z_at_300_k_w_per_m_k": [0.538, 0.575, 0.597], "by_temperature_w_per_m_k": {"100 K": 0.33, "150 K": 0.424, "200 K": 0.488, "250 K": 0.535, "300 K": 0.57, "400 K": 0.615, "500 K": 0.642, "600 K": 0.658}}, "dielectric_response": {"method": "Perturbation theory in r²SCAN+rVV10 by our DFT code, on a shifted 2×2×2 mesh, with the ions' part from the harmonic modes at Γ. One soft mode can dominate that part in a cell.", "known_error": "These weren't themselves checked against measurements. In 356 oxide cells both constants were a median 2% above those of a method in VASP, whose static constant erred by about 25% against measured oxides. That one was 1.6 to 1.8 times too high for five of nine films with much La or Zr, and only 0.4 to 0.6 of the four highest measured constants, those of Nb₂O₅, SrTa₂O₆, LaLuO₃ and a bismuth borate.", "electronic_dielectric_constant": 4.67, "static_dielectric_constant": 30.0, "mean_born_charges_e": {"O": -2.29, "Te": 4.67, "W": 6.45, "Zr": 5.8}}, "run_times": ["r²SCAN+rVV10 relaxation, perturbation theory with a field and Allen–Feldman sums in our DFT code (101 atoms): 821 s on 16 vCPUs (AMD EPYC)."]}